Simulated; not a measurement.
{"formula": "Li6NiBr8", "space_group": "Fm-3m", "property": "orbital make-up of the electronic states", "method": {"name": "r²SCAN+U (U = 2.4 eV on Ni), with Löwdin's projections of the states", "program": "our DFT code", "known_error": "In our tests on eleven compounds of Cr to Ni, VASP's U, which acts on other orbitals than our DFT code's, gave the d states 1 to 9 points more of the valence edge, in one made the lowest empty state another band's, and moved the d states' centre up by up to 0.4 eV and the anion's p down by up to 0.6 in the five where those were compared, while another choice of orbitals often changes a share by 10 to 60% of itself."}, "notes": ["Our DFT code projects the states on free atoms' orbitals, made orthogonal by Löwdin's method, and our own script averages over energy, so counts and shares are approximate.", "A shell's centre is the mean energy of the middle 80% of its filled states, over all its element's atoms, and its marks are the means around their 10% and 90% points. Its count includes its share of the bonds, so a formally empty shell has one too.", "Energies are from the valence-band top, and states are counted down to −12 eV, or −17 for Br 4p. A shell may have gaps between its marks, so its centre is a mean and needn't be a level. Weight in a distant band can pull a mark far out, and the centre too.", "The U lowers the filled states of the shell that it acts on and raises the empty ones, so these figures depend on its size.", "The shares of the highest filled and the lowest empty state are means over any states that are degenerate with them. Those within 0.3 eV can differ, since a flatter band nearby can outweigh that state.", "The rest of the states lies in shells that aren't named, such as most elements' outer s, or in no orbital, as between the atoms. Most metals' empty p shells aren't projected on, so their neighbours' counts and shares take in part of that weight.", "These states are calculated without spin–orbit coupling, which would split Br 4p.", "The remaining notes are on the crystal's structure and ground state.", "In our tests on five chlorides and bromides, the gap in r²SCAN with a U was up to 1.5 eV too narrow.", "r²SCAN+U can choose the wrong magnetic order, or give one to a crystal that really has none."], "structure": {"cell": {"a": 10.906}, "sites": [["Li", "24d", 0, 0.25, 0.25], ["Ni", "4a", 0, 0, 0], ["Br", "8c", 0.25, 0.25, 0.25], ["Br", "24e", 0.2374, 0, 0]], "relaxed_in": "r²SCAN+U (U = 2.4 eV on Ni)", "starting_structure": "a calculated one, made by putting other elements into a structure from the Materials Project or the Crystallography Open Database and relaxing it with the learned potential PET-OMat"}, "values": {"filled_shells": {"Ni 3d": {"electrons_per_atom": 8.3, "centre_eV": -3.23, "lower_mark_eV": -4.9, "upper_mark_eV": -1.5}, "Br 4p": {"electrons_per_atom": 5.7, "centre_eV": -1.59, "lower_mark_eV": -3.2, "upper_mark_eV": -0.5}}, "shares_within_0.3_eV_of_the_valence_band_top_percent": {"Br 4p": 92, "Ni 3d": 7, "the rest": 1}, "shares_within_0.3_eV_of_the_conduction_band_bottom_percent": {"Ni 3d": 80, "Br 4p": 18, "the rest": 2}, "shares_of_the_highest_filled_state_percent": {"Br 4p": 90, "Ni 3d": 9}, "shares_of_the_lowest_empty_state_percent": {"Ni 3d": 82, "Br 4p": 15, "the rest": 3}}, "ground_state": {"method": "r²SCAN+U", "program": "our DFT code", "energy_above_hull_meV_per_atom": 8, "magnetic_order": "antiferromagnetic"}, "run_times": {"this_property": ["Our DFT code, r²SCAN+U single point with density of states (30 atoms, 48 k-points, 320-point k-mesh for the density of states, spin-polarised): 47 s on 16 vCPUs (Intel Xeon)."]}}